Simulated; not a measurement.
{"formula": "MgZnSe2", "space_group": "Cm", "property": "point defect", "of": {"defect": "V on Mg's site", "site": ["Mg", "2a", 0.2461, 0, 0.7402]}, "method": {"name": "HSE06 supercell at one k-point, with the atoms held where r²SCAN+rVV10 left them after a search in PBEsol, and corrected for its size", "program": "VASP 6.6.1, with our DFT code for the band gap and the permittivities, and pydefect 0.10.1 for the correction", "known_error": "Twelve levels of V to Ni in five semiconductors, none an oxide or halide, lay 0.2 eV too near the valence band on average and up to 0.75."}, "notes": ["Charges from +3 to −3 were calculated, in a supercell of 48 atoms whose images lie 10.8 Å apart. There, at one mean-value k-point, away from Γ, VASP relaxed 37 defect structures with PBEsol, and then, with r²SCAN+rVV10, the best at each charge that the defect held. A relaxation stops, often at its first step in the second functional, once it is predicted to gain under 4 meV more in the first or 8 meV in the second, and that gain is counted. One that runs out of steps may have up to 50 meV left. The size correction (after Kumagai and Oba) uses a static permittivity of 7.8 to 8.1 by axis. Of two sites it is on the one that is lowest at a charge of +3, by 0.05 eV in PBEsol. Its other charges were started only there, and on another site its levels may differ.", "Where V has a partly filled d or f shell, its levels are less sure, since its structures and spins are r²SCAN's, and a hybrid too can misplace such a shell.", "Only the nearest neighbours are listed, so longer bonds may be left out.", "The remaining notes are on the crystal's structure and ground state.", "The gap in r²SCAN+rVV10 is typically 20 to 30% too narrow, by our tests."], "caution": "Some of these results are doubtful; see the notes after them.", "values": {"host_band_gap_eV": 3.0, "stable_charges": [1, 0], "transition_levels": [{"charges": "+1/0", "above_valence_band_eV": 1.53, "below_conduction_band_eV": 1.46}]}, "structure": {"cell": {"a": 13.558, "b": 4.078, "c": 7.106, "beta": 99.82}, "sites": [["Mg", "2a", 0, 0, 0], ["Mg", "2a", 0.2461, 0, 0.7402], ["Zn", "2a", 0.4944, 0, 0.492], ["Zn", "2a", 0.7483, 0, 0.2495], ["Se", "2a", 0.1913, 0, 0.0683], ["Se", "2a", 0.4371, 0, 0.8005], ["Se", "2a", 0.6781, 0, 0.5452], ["Se", "2a", 0.932, 0, 0.3161]], "relaxed_in": "r²SCAN+rVV10", "starting_structure": "a calculated one from the Alexandria database"}, "ground_state": {"method": "r²SCAN+rVV10", "program": "our DFT code", "energy_above_hull_meV_per_atom": 26, "magnetic_order": "none"}, "notes_on_the_results": {"notes": ["VASP then ran HSE06 on five of the defect's structures and on the perfect cell, with the atoms held. Those are the states that were stable in r²SCAN or might become so, and the hybrid hasn't tested any other charge. The valence-band top is the perfect cell's highest level, moved by r²SCAN's step from its k-point to the true top, and the gap of 3.0 eV is HSE06's by our DFT code.", "As the Fermi level rises through the gap, the defect's charge goes from +1 to 0. (+1/0) lies 1.53 eV above the valence-band top and 1.46 eV below the conduction-band bottom. No negative state was found to be stable in the gap (though the crossing (0/−1) lies only 0.47 eV inside the conduction band).", "Counting from the valence-band top, the study from r²SCAN+rVV10's energies, in the same gap, has (+1/0) at 1.73 eV.", "At a charge of +1, with two unpaired electrons and 92% of the atoms' spin on one V, it has 4 Se at 2.47 Å, where Mg had 4 Se at 2.55 Å. At a charge of 0, with three unpaired electrons and 96% of the atoms' spin on one V, it has 4 Se at 2.56 Å, where Mg had 4 Se at 2.55 Å.", "HSE06 often makes so wide a gap too narrow, by a few tenths of an eV or, in the widest, by over 2 eV, so levels may lie further from one edge or both than is given, and one just inside the true gap may be missed.", "Another form of this crystal is 2 meV per atom lower, so this one may be unstable to a distortion that this supercell can't hold."]}, "run_times": {"this_property": ["Our DFT code, r²SCAN single point, 2 runs (8 atoms): 10 s (60 k-points) and 20 s (225 k-points) on 4 vCPUs (AMD EPYC).", "Our DFT code, r²SCAN single point with band energies, 3 runs (8 atoms): from 9 s (60 k-points, bands at 5 k-points) to 26 s (96 k-points, bands at 4 k-points) on 4 vCPUs, summing to 60 s.", "Our DFT code, HSE06 single point (8 atoms, 64 k-points): 33 s on 16 vCPUs (AMD EPYC).", "Our DFT code, r²SCAN DFPT Γ-point phonons, permittivity and Born charges with their ground state (8 atoms, 80 k-points, further k-points of its own for the field's response): 43 s on 16 vCPUs (AMD EPYC).", "pydefect, finite-size charge corrections, 43 runs: 2 to 3 s each on 4 vCPUs, summing to 1.7 min.", "Its runs, timed or not, include those on the perfect crystal, and the semilocal search for the defect's structures."]}}